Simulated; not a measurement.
{"formula": "Cr2Ti3Sb(PO4)6", "space_group": "P1", "property": "effective masses", "method": {"name": "r²SCAN+U without spin–orbit coupling or phonons, as the bare bands' conductivity masses, averaged over each edge's carriers at 300 K", "program": "The DFT code and BoltzTraP2 26.3.1"}, "notes": ["A carrier's mass is the harmonic mean over directions.", "The distance to the next band is the least at one k-point, among the states within 0.1 eV of the edge.", "A density-of-states mass is that of one band with both spins which would hold as many carriers.", "The moments are held in their order, which a real crystal may have lost at 300 K. Another order, even of nearly the same energy, can halve or double a heavy mass.", "Values are capped at 50 mₑ. A heavier mass is only rough, and the interpolation's noise can make it far too light.", "These masses can depend strongly on the U, and with the same U two codes differed by a quarter in one of our tests. Real carriers in such a crystal may hop as small polarons, which are left out.", "Coordinates of k are in the reciprocal axes of the conventional cell.", "The remaining notes are on the crystal's structure and ground state.", "In our tests on oxides, the gap in r²SCAN with a U missed measured ones by 0.5 eV on average, and was about as often too wide as too narrow.", "r²SCAN+U can choose the wrong magnetic order, or give one to a crystal that really has none.", "With a U, an order of the d orbitals can distort a crystal far more than it really does."], "caution": "Some of these results are doubtful; see the notes after them.", "structure": {"cell": {"a": 8.557, "b": 8.567, "c": 8.599, "alpha": 119.54, "beta": 92.53, "gamma": 116.59}, "sites": [["Cr", "1a", 0, 0, 0], ["Cr", "1a", 0.4804, 0.9609, 0.4875], ["Ti", "1a", 0.1166, 0.2663, 0.847], ["Ti", "1a", 0.3369, 0.6689, 0.6378], ["Ti", "1a", 0.6298, 0.2652, 0.3547], ["Sb", "1a", 0.842, 0.6681, 0.1214], ["P", "1a", 0.0058, 0.7504, 0.5657], ["P", "1a", 0.253, 0.7764, 0.0301], ["P", "1a", 0.4514, 0.497, 0.2413], ["P", "1a", 0.5044, 0.4373, 0.7219], ["P", "1a", 0.7126, 0.1592, 0.9435], ["P", "1a", 0.9499, 0.1873, 0.4413], ["O", "1a", 0.0138, 0.9372, 0.7422], ["O", "1a", 0.1, 0.4161, 0.5151], ["O", "1a", 0.1316, 0.8533, 0.0055], ["O", "1a", 0.1455, 0.5568, 0.9946], ["O", "1a", 0.2009, 0.787, 0.6067], ["O", "1a", 0.2672, 0.3261, 0.0781], ["O", "1a", 0.3525, 0.3333, 0.7838], ["O", "1a", 0.3582, 0.7601, 0.8862], ["O", "1a", 0.4022, 0.9411, 0.2343], ["O", "1a", 0.4159, 0.6582, 0.403], ["O", "1a", 0.4526, 0.5234, 0.6218], ["O", "1a", 0.5092, 0.3827, 0.301], ["O", "1a", 0.5336, 0.2612, 0.5684], ["O", "1a", 0.564, 0.9644, 0.7451], ["O", "1a", 0.6058, 0.6286, 0.1946], ["O", "1a", 0.6616, 0.1613, 0.1132], ["O", "1a", 0.6889, 0.6245, 0.8819], ["O", "1a", 0.7236, 0.3438, 0.9482], ["O", "1a", 0.7551, 0.1537, 0.4155], ["O", "1a", 0.8499, 0.5378, 0.5283], ["O", "1a", 0.8952, 0.1661, 0.9552], ["O", "1a", 0.9533, 0.0413, 0.2469], ["O", "1a", 0.9648, 0.7452, 0.391], ["O", "1a", 0.9759, 0.139, 0.5849]], "relaxed_in": "r²SCAN+U (U = 1 eV on Cr and 1.4 eV on Ti)", "starting_structure": "a calculated one from the Alexandria database"}, "values": {"electron_mass_mₑ": "over 50", "electron_masses_by_direction_mₑ": {"at 5° from [01−1]": "over 50", "at 5° from [011]": "over 50", "at 3° from the normal to the bc plane": "over 50"}, "electron_density_of_states_mass_mₑ": 23, "effective_density_of_conduction_states_at_300_K_per_cm3": 2.7e+21, "conduction_bottom_at": "zone-boundary point k = (0, 0.5, 0)", "distance_to_the_next_conduction_band_of_its_spin_eV": 0.02, "distance_to_the_conduction_bottom_of_the_other_spin_eV": 0.02, "hole_mass_mₑ": 48, "hole_masses_by_direction_mₑ": {"at 7° from [110]": 20, "at 15° from [1−10]": "over 50", "at 13° from the normal to the ab plane": "over 50"}, "hole_density_of_states_mass_mₑ": 15, "effective_density_of_valence_states_at_300_K_per_cm3": 1.5e+21, "valence_top_at": "zone-boundary point k = (0, 0, 0.5)", "distance_to_the_next_valence_band_of_its_spin_eV": 0.73, "distance_to_the_valence_top_of_the_other_spin_eV": 0.01}, "ground_state": {"method": "r²SCAN+U", "program": "dft", "energy_above_hull_meV_per_atom": 91, "magnetic_order": "ferrimagnetic", "kind_of_order_is_decided_in_this_method": false}, "notes_on_the_results": {"notes": ["Electrons, whose edge lies at the zone-boundary point k = (0, 0.5, 0): 130 mₑ at 5° from [01−1], 330 at 5° from [011] and 570 at 3° from the normal to the bc plane, with a harmonic mean of 240. Their density-of-states mass, that of one band with both spins which would hold as many carriers as all their valleys do, is 22.6 mₑ. At the edge's own wavevector, the next band of its spin lies 0.05 eV higher. Among the states within 0.1 eV of the edge, that vertical distance falls to about 0.02 eV. The other spin's edge lies about 0.02 eV higher.", "Holes, whose edge lies at the zone-boundary point k = (0, 0, 0.5): 20.5 mₑ at 7° from [110], 110 at 15° from [1−10] and 220 at 13° from the normal to the ab plane, with a harmonic mean of 47.8. Their density-of-states mass, that of one band with both spins which would hold as many carriers as all their valleys do, is 15.2 mₑ. At the edge's own wavevector, the next band of its spin lies 0.84 eV lower. Among the states within 0.1 eV of the edge, that vertical distance falls to about 0.73 eV. The other spin's edge lies about 0.01 eV lower.", "HSE06 puts the valence top at zone-boundary point k = (0, 0.5, 0), so the holes' masses may differ from these.", "The gap of these bands, 0.93 eV, is well under HSE06's, 1.84, but HSE06 can overstate the gaps of such compounds, so either may be the nearer.", "The remaining notes are on the crystal's structure and ground state.", "The crystal's relaxation moved far from the starting structure.", "The crystal's relaxation began in space group R3 with 36 atoms in the primitive cell, and didn't keep that symmetry.", "The magnetic order is undecided, since the lowest states are too close to rank with confidence."], "on_the_method": {"known_error": "We have no test on magnets or on bands as narrow as its electrons' and holes', whose masses depend strongly on the functional and the U, and whose real carriers often hop as small polarons."}}, "run_times": {"this_property": ["r²SCAN+U single point with band energies, 5 runs (36 atoms, 144 k-points, spin-polarised): from 2.3 min (bands at 63 k-points) to 5.4 min (bands at 320 k-points) on 16 vCPUs (AMD EPYC), summing to 19 min.", "BoltzTraP2, band interpolation and Boltzmann transport (36 atoms, 11 bands, 152 irreducible k-points): 4 s on 4 vCPUs (AMD EPYC).", "Together these used 5.1 vCPU-hours."]}}